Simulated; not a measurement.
{"formula": "Ba7Ca2Mn5O20", "space_group": "R-3m", "property": "band gap and magnetic moments under pressure", "method": {"name": "r²SCAN+U (U = 1.7 eV on Mn), from cells of slightly less and more volume with the shape and atoms relaxed, at 0 K", "program": "dft", "known_error": "In our tests of r²SCAN on nine mostly stiff crystals without moments, the gap's dE/d ln V was on average 1.0 eV from the measured one and its dE/dP 7 meV per GPa, though a soft crystal's error per GPa can be many times that, and those tests say nothing of a magnet's slopes."}, "notes": ["The remaining notes are on the crystal's structure and ground state.", "In our tests on oxides, the gap in r²SCAN with a U missed measured ones by 0.5 eV on average, and was about as often too wide as too narrow.", "r²SCAN+U can choose the wrong magnetic order, or give one to a crystal that really has none."], "caution": "Some of these results are doubtful; see the notes after them.", "values": {"gap_slope_with_pressure_meV_per_GPa": -10.5, "gap_slope_with_log_volume_eV": 1.0, "least_direct_gap_slope_with_log_volume_eV": 1.34, "log_moment_slope_with_log_volume": 0.24, "hydrostatic_bulk_modulus_GPa": 95.1}, "structure": {"cell": {"a": 5.821, "c": 51.426}, "sites": [["Ba", "3a", 0, 0, 0], ["Ba", "6c", 0, 0, 0.1457], ["Ba", "6c", 0, 0, 0.2269], ["Ba", "6c", 0, 0, 0.3882], ["Ca", "6c", 0, 0, 0.0745], ["Mn", "3b", 0, 0, 0.5], ["Mn", "6c", 0, 0, 0.3029], ["Mn", "6c", 0, 0, 0.4509], ["O", "6c", 0, 0, 0.3351], ["O", "18h", 0.1465, 0.8535, 0.4767], ["O", "18h", 0.1528, 0.8472, 0.5691], ["O", "18h", 0.1578, 0.8422, 0.7089]], "relaxed_in": "r²SCAN+U (U = 1.7 eV on Mn)", "starting_structure": "a calculated one from the Materials Project"}, "ground_state": {"method": "r²SCAN+U", "program": "dft", "energy_above_hull_meV_per_atom": 0, "band_gap_eV": 1.5, "magnetic_order": "antiferromagnetic"}, "notes_on_the_results": {"notes": ["With 2% less and more volume (steps of 0.02 in ln V), and the shape and atoms relaxed, in the same magnetic order, the pressure changes by +1.99 and −1.81 GPa, which is a bulk modulus of 95.1 GPa. Each 1% of volume changes a by 0.36% and c by 0.29%.", "The r²SCAN+U gap changes by −17 meV when squeezed and by +23 meV when stretched, so dE/d ln V is 1.00 eV and dE/dP is −10.5 meV per GPa.", "The least direct gap changes by −24 meV when squeezed and by +30 meV when stretched, so its dE/d ln V is 1.34 eV and its dE/dP is −14.1 meV per GPa.", "The integral of the spin density's size, which is 0.43 μB per atom, changes by −0.48% when squeezed and by +0.48% when stretched, so d ln m/d ln V is 0.24.", "A slope of under 1 eV in the volume is within the method's error, so even its sign is unsure."]}, "run_times": {"this_property": ["r²SCAN+U relaxation in a fixed cell, 7 runs (68 atoms, 40 k-points, spin-polarised): from 3.2 min (2 steps) to 5.5 min (6 steps) on 16 vCPUs (AMD EPYC), summing to 31 min.", "r²SCAN+U single point with band energies, 3 runs (68 atoms, 40 k-points, spin-polarised): from 2.0 min to 2.5 min (both of those: bands at 41 k-points) on 16 vCPUs (AMD EPYC), summing to 6.9 min.", "Together these used 10 vCPU-hours."]}}